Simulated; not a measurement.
{"formula": "LaCrAsO", "space_group": "P4/nmm", "property": "altermagnetism and spin splitting", "method": {"name": "r²SCAN", "program": "dft", "known_error": "Its classing of a given order agreed with a second analysis for all 137 antiferromagnets in our tests, so it is as sure as the calculated order and structure."}, "notes": ["In the calculated order, spins are opposed in all of the Cr–Cr pairs at 2.88 Å and in none at 4.07 Å. The real crystal's pattern can be another.", "The remaining notes are on the crystal's structure and ground state.", "r²SCAN can give a metal moments that are too large, or that the real one lacks, and can choose the wrong order."], "structure": {"origin_choice": 2, "cell": {"a": 4.075, "c": 9.104}, "sites": [["La", "2c", 0.25, 0.25, 0.3657], ["Cr", "2a", 0.75, 0.25, 0], ["As", "2c", 0.25, 0.25, 0.8348], ["O", "2b", 0.75, 0.25, 0.5]], "relaxed_in": "r²SCAN", "starting_structure": "a calculated one from the Materials Project"}, "values": {"is_altermagnet": false, "largest_spin_moment_within_a_sphere_μB": 3.09}, "measured": ["Measured: ordered moment 1.57 μB (ZrCuSiAs-type tetragonal, for Cr, 300 K, powder neutron diffraction)."], "ground_state": {"method": "r²SCAN", "program": "dft", "energy_above_hull_meV_per_atom": 0, "magnetic_order": "antiferromagnetic"}, "notes_on_the_results": {"notes": ["It isn't an altermagnet, since an inversion takes one spin's atoms to the other's, which makes the two spins' bands the same at every k-point. None of the orders that were searched is one.", "The remaining notes are on the crystal's structure and ground state.", "The crystal's relaxation began in space group P2_1/m with 8 atoms in the primitive cell, and ended within 0.03 Å of the higher symmetry of space group P4/nmm."]}}